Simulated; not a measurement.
{"formula": "Fe12O13", "space_group": "P1", "property": "a calculation that gave no result", "of": {"calculation": "the dielectric response"}, "method": {"name": "the dielectric response, for the crystal as relaxed in r²SCAN+U (U = 2.5 eV on Fe)", "program": "dft"}, "notes": ["Perturbation theory here doesn't take r²SCAN+U with spin. So this calculation moves atoms for the vibrations and the Born charges, and takes the electronic permittivity from HSE06, or failing that from PBEsol. It also repeats the whole in PBEsol, for comparison.", "The remaining notes are on the crystal's structure and ground state.", "In our tests on oxides, the gap in r²SCAN with a U missed measured ones by 0.5 eV on average, and was about as often too wide as too narrow.", "r²SCAN+U can choose the wrong magnetic order, or give one to a crystal that really has none.", "With a U, an order of the d orbitals can distort a crystal far more than it really does."], "caution": "The crystal's structure or ground state is in some doubt; see the notes after the results.", "structure": {"cell": {"a": 6.776, "b": 6.827, "c": 6.834, "alpha": 107.2, "beta": 107.36, "gamma": 107.53}, "sites": [["Fe", "1a", 0, 0, 0], ["Fe", "1a", 0.0563, 0.6989, 0.2252], ["Fe", "1a", 0.1455, 0.3839, 0.4502], ["Fe", "1a", 0.2279, 0.0791, 0.6751], ["Fe", "1a", 0.3179, 0.7745, 0.9189], ["Fe", "1a", 0.3955, 0.4783, 0.1472], ["Fe", "1a", 0.4749, 0.164, 0.3726], ["Fe", "1a", 0.5412, 0.8455, 0.5858], ["Fe", "1a", 0.6141, 0.5452, 0.8328], ["Fe", "1a", 0.6907, 0.2227, 0.0649], ["Fe", "1a", 0.847, 0.6369, 0.5278], ["Fe", "1a", 0.9263, 0.3083, 0.7537], ["O", "1a", 0.0454, 0.3387, 0.0867], ["O", "1a", 0.1361, 0.0648, 0.3274], ["O", "1a", 0.1979, 0.7221, 0.5755], ["O", "1a", 0.2834, 0.4331, 0.801], ["O", "1a", 0.343, 0.1141, 0.0407], ["O", "1a", 0.3943, 0.8178, 0.2581], ["O", "1a", 0.4953, 0.4923, 0.4793], ["O", "1a", 0.5582, 0.188, 0.6964], ["O", "1a", 0.6636, 0.9051, 0.9264], ["O", "1a", 0.725, 0.5464, 0.1689], ["O", "1a", 0.8016, 0.2975, 0.4363], ["O", "1a", 0.9145, 0.9682, 0.674], ["O", "1a", 0.9534, 0.671, 0.8847]], "relaxed_in": "r²SCAN+U (U = 2.5 eV on Fe)", "starting_structure": "a calculated one from the Materials Project"}, "ground_state": {"method": "r²SCAN+U", "program": "dft", "energy_above_hull_meV_per_atom": 31, "magnetic_order": "antiferromagnetic"}, "notes_on_the_results": {"notes": ["It was stopped before it finished.", "The remaining notes are on the crystal's structure and ground state.", "The crystal's relaxation began in space group R-3 with 25 atoms in the primitive cell, and didn't keep that symmetry.", "The lowest calculated mixture of competing phases rests on the fitted energy of Fe, with which that metal's compounds are usually off by 0.1 eV for each of its atoms, and seldom by over 0.3. Alloys and other metal-rich compounds of Fe are left out in r²SCAN+U, and one of them might lower the mixture."]}, "run_times": {"this_calculation": ["r²SCAN+U finite-difference Γ-point phonons with their ground state, unfinished (50 atoms, 48 k-points, spin-polarised): 9.7 h on 16 vCPUs (AMD EPYC)."]}}